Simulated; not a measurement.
{"formula": "MoFeNi2", "space_group": "I4/mmm", "property": "magnetic moments under pressure", "method": {"name": "r²SCAN, from cells of slightly less and more volume with the shape and atoms relaxed, at 0 K", "program": "dft", "known_error": "In our tests of r²SCAN on three strongly magnetic metals, the net moment's fall with pressure was within 12% of the measured one in two of them, but three times too small in YFe₂, and in 29 crystals whose d ln m/d ln V was 1 or more, another meta-GGA found no magnetic order in half, and typically differed by a factor of two in the rest."}, "notes": ["The remaining notes are on the crystal's structure and ground state.", "r²SCAN puts the magnetic metals Cr, Fe and Co too low in energy beside many of their compounds, so one that has been made can seem unstable, most of all where that element is among its competing phases.", "r²SCAN can give a metal moments that are too large, or that the real one lacks, and can choose the wrong order."], "values": {"log_moment_slope_with_log_volume": 1.99, "hydrostatic_bulk_modulus_GPa": 212}, "structure": {"cell": {"a": 3.615, "c": 7.326}, "sites": [["Mo", "2a", 0, 0, 0], ["Fe", "2b", 0, 0, 0.5], ["Ni", "4d", 0, 0.5, 0.25]], "relaxed_in": "r²SCAN", "starting_structure": "a calculated one from the Alexandria database"}, "ground_state": {"method": "r²SCAN", "program": "dft", "energy_above_hull_meV_per_atom": 149, "magnetic_order": "ferrimagnetic"}, "notes_on_the_results": {"notes": ["With 2% less and more volume (steps of 0.02 in ln V), and the shape and atoms relaxed, in the same magnetic order, the pressure changes by +4.42 and −4.07 GPa, which is a bulk modulus of 212 GPa. Each 1% of volume changes a by 0.41% and c by 0.18%.", "The integral of the spin density's size, which is 0.94 μB per atom, changes by −4.07% when squeezed and by +3.87% when stretched, so d ln m/d ln V is 1.99. The net moment changes by +0.006 and −0.007 μB per formula unit."]}, "run_times": {"this_property": ["r²SCAN relaxation in a fixed cell, 7 runs (4 atoms, 4,500 k-points, spin-polarised, 1 step): 9 to 20 s each on 16 vCPUs, summing to 1.8 min."]}}